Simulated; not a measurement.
{"series": "recombinative desorption, as the site changes (reaction: F* + H* → HF(g); crystal: Ge; face: (001)-2×1; cover of the other sites: H)", "what_changes": "the site", "about": "These values are gathered from the members' own records, and the series may have further members that aren't given here. A pair of members is compared in the methods that have both. The methods disagree on it if two put it in opposite orders, each by more than any stated margin, and it's otherwise too close to tell if one is within that margin. Signs are counted likewise. A percentage is null where the mean size is within the margin. Agreement between methods doesn't show that they're right.", "quantities": [{"quantity": "the barrier from the lowest earlier minimum on the surface to the saddle, in eV", "methods_and_checks": ["Plane-wave PAW DFT on slabs in the DFT code, with no zero-point terms. A learned potential proposed the structures, r²SCAN+rVV10 converged them, and any other method is a single point on those. This sort of step missed our check against measurements. Against 6 measured barriers to the desorption of H₂ from Si, Ge and diamond, and of HCl and HBr from Ge, with zero-point terms added and the lowest of our mechanisms for each, r²SCAN+rVV10 was off by 0.33 eV on average (15% of their mean size), and too high in 4. On the same structures the error was 0.34 eV (15%) in HSE06-D3(BJ), 0.43 eV (19%) in rev-vdW-DF2, 0.49 eV (21%) in RPBE. Of 8 differences over 0.3 eV between those cases, r²SCAN+rVV10 had the right sign in 8, and was off by 0.63 eV (39%) on average. Most of the references rest on desorption peaks with an assumed prefactor, and are uncertain by about 15%. The largest misses, on diamond, are each for one mechanism. RPBE has no dispersion term, so can put a state that dispersion binds, as it does a large adsorbed molecule, far too high. The methods' agreement is therefore also counted without it. A value “on a cluster” is a hybrid's on the slab, corrected to the named method on a cluster that is cut from it, and so isn't independent of that hybrid's."], "members": [{"member": "at facing atoms of two dimer rows (Ge–F and Ge–H)", "note": "Its own record lists a doubt.", "r²SCAN+rVV10": 2.2, "HSE06-D3(BJ)": 2.26, "rev-vdW-DF2": 1.78, "RPBE": 1.87, "ωB97M-V on a cluster": 2.47}, {"member": "at neighbouring atoms of two dimers in one row (Ge–F and Ge–H)", "r²SCAN+rVV10": 1.88, "HSE06-D3(BJ)": 1.94, "rev-vdW-DF2": 1.57, "RPBE": 1.67, "ωB97M-V on a cluster": 2.08}, {"member": "at the two atoms of one dimer (Ge–F and Ge–H)", "r²SCAN+rVV10": 1.78, "HSE06-D3(BJ)": 1.82, "rev-vdW-DF2": 1.53, "RPBE": 1.61, "ωB97M-V on a cluster": 1.97}], "agreement": {"margin": 0.03, "all methods but RPBE and ωB97M-V on a cluster": {"on_each_member's_sign": {"agree": 3, "disagree": 0}, "on_each_pair's_order": {"agree": 3, "disagree": 0}}, "all methods": {"on_each_member's_sign": {"agree": 3, "disagree": 0}, "on_each_pair's_order": {"agree": 3, "disagree": 0}}, "HSE06-D3(BJ) against r²SCAN+rVV10": {"on_each_member's_sign": {"agree": 3, "disagree": 0}, "on_each_pair's_order": {"agree": 3, "disagree": 0}, "mean_difference": 0.0533, "mean_absolute_difference_as_percent_of_the_mean_size": 2.7, "mean_absolute_difference_in_changes_between_members_as_percent_of_their_mean_size": 4.8}, "rev-vdW-DF2 against r²SCAN+rVV10": {"on_each_member's_sign": {"agree": 3, "disagree": 0}, "on_each_pair's_order": {"agree": 3, "disagree": 0}, "mean_difference": -0.327, "mean_absolute_difference_as_percent_of_the_mean_size": 16.7, "mean_absolute_difference_in_changes_between_members_as_percent_of_their_mean_size": 40.5}, "RPBE against r²SCAN+rVV10": {"on_each_member's_sign": {"agree": 3, "disagree": 0}, "on_each_pair's_order": {"agree": 3, "disagree": 0}, "mean_difference": -0.237, "mean_absolute_difference_as_percent_of_the_mean_size": 12.1, "mean_absolute_difference_in_changes_between_members_as_percent_of_their_mean_size": 38.1}, "ωB97M-V on a cluster against r²SCAN+rVV10": {"on_each_member's_sign": {"agree": 3, "disagree": 0}, "on_each_pair's_order": {"agree": 3, "disagree": 0}, "mean_difference": 0.22, "mean_absolute_difference_as_percent_of_the_mean_size": 11.3, "mean_absolute_difference_in_changes_between_members_as_percent_of_their_mean_size": 19.0}}}, {"quantity": "the largest rise on the whole way from the reactants to the products, any desorption included, in eV", "methods_and_checks": ["Plane-wave PAW DFT on slabs in the DFT code, with no zero-point terms. A learned potential proposed the structures, r²SCAN+rVV10 converged them, and any other method is a single point on those. This sort of step missed our check against measurements. Against 6 measured barriers to the desorption of H₂ from Si, Ge and diamond, and of HCl and HBr from Ge, with zero-point terms added and the lowest of our mechanisms for each, r²SCAN+rVV10 was off by 0.33 eV on average (15% of their mean size), and too high in 4. On the same structures the error was 0.34 eV (15%) in HSE06-D3(BJ), 0.43 eV (19%) in rev-vdW-DF2, 0.49 eV (21%) in RPBE. Of 8 differences over 0.3 eV between those cases, r²SCAN+rVV10 had the right sign in 8, and was off by 0.63 eV (39%) on average. Most of the references rest on desorption peaks with an assumed prefactor, and are uncertain by about 15%. The largest misses, on diamond, are each for one mechanism. RPBE has no dispersion term, so can put a state that dispersion binds, as it does a large adsorbed molecule, far too high. The methods' agreement is therefore also counted without it. A value “on a cluster” is a hybrid's on the slab, corrected to the named method on a cluster that is cut from it, and so isn't independent of that hybrid's."], "members": [{"member": "at facing atoms of two dimer rows (Ge–F and Ge–H)", "note": "Its own record lists a doubt.", "r²SCAN+rVV10": 2.2, "HSE06-D3(BJ)": 2.26, "rev-vdW-DF2": 1.86, "RPBE": 1.87, "ωB97M-V on a cluster": 2.47}, {"member": "at neighbouring atoms of two dimers in one row (Ge–F and Ge–H)", "r²SCAN+rVV10": 2.05, "HSE06-D3(BJ)": 1.94, "rev-vdW-DF2": 1.59, "RPBE": 1.67, "ωB97M-V on a cluster": 2.09}, {"member": "at the two atoms of one dimer (Ge–F and Ge–H)", "r²SCAN+rVV10": 1.78, "HSE06-D3(BJ)": 1.82, "rev-vdW-DF2": 1.53, "RPBE": 1.61, "ωB97M-V on a cluster": 1.97}], "agreement": {"margin": 0.03, "all methods but RPBE and ωB97M-V on a cluster": {"on_each_member's_sign": {"agree": 3, "disagree": 0}, "on_each_pair's_order": {"agree": 3, "disagree": 0}}, "all methods": {"on_each_member's_sign": {"agree": 3, "disagree": 0}, "on_each_pair's_order": {"agree": 3, "disagree": 0}}, "HSE06-D3(BJ) against r²SCAN+rVV10": {"on_each_member's_sign": {"agree": 3, "disagree": 0}, "on_each_pair's_order": {"agree": 3, "disagree": 0}, "mean_difference": -0.00333, "mean_absolute_difference_as_percent_of_the_mean_size": 3.5, "mean_absolute_difference_in_changes_between_members_as_percent_of_their_mean_size": 40.5}, "rev-vdW-DF2 against r²SCAN+rVV10": {"on_each_member's_sign": {"agree": 3, "disagree": 0}, "on_each_pair's_order": {"agree": 3, "disagree": 0}, "mean_difference": -0.35, "mean_absolute_difference_as_percent_of_the_mean_size": 17.4, "mean_absolute_difference_in_changes_between_members_as_percent_of_their_mean_size": 50.0}, "RPBE against r²SCAN+rVV10": {"on_each_member's_sign": {"agree": 3, "disagree": 0}, "on_each_pair's_order": {"agree": 3, "disagree": 0}, "mean_difference": -0.293, "mean_absolute_difference_as_percent_of_the_mean_size": 14.6, "mean_absolute_difference_in_changes_between_members_as_percent_of_their_mean_size": 50.0}, "ωB97M-V on a cluster against r²SCAN+rVV10": {"on_each_member's_sign": {"agree": 3, "disagree": 0}, "on_each_pair's_order": {"agree": 3, "disagree": 0}, "mean_difference": 0.167, "mean_absolute_difference_as_percent_of_the_mean_size": 8.3, "mean_absolute_difference_in_changes_between_members_as_percent_of_their_mean_size": 54.8}}}, {"quantity": "the reaction energy, in eV", "methods_and_checks": ["Plane-wave PAW DFT on slabs in the DFT code, with no zero-point terms. A learned potential proposed the structures, r²SCAN+rVV10 converged them, and any other method is a single point on those. This sort of step missed our check against measurements. Against 6 measured barriers to the desorption of H₂ from Si, Ge and diamond, and of HCl and HBr from Ge, with zero-point terms added and the lowest of our mechanisms for each, r²SCAN+rVV10 was off by 0.33 eV on average (15% of their mean size), and too high in 4. On the same structures the error was 0.34 eV (15%) in HSE06-D3(BJ), 0.43 eV (19%) in rev-vdW-DF2, 0.49 eV (21%) in RPBE. Of 8 differences over 0.3 eV between those cases, r²SCAN+rVV10 had the right sign in 8, and was off by 0.63 eV (39%) on average. Most of the references rest on desorption peaks with an assumed prefactor, and are uncertain by about 15%. The largest misses, on diamond, are each for one mechanism. RPBE has no dispersion term, so can put a state that dispersion binds, as it does a large adsorbed molecule, far too high. The methods' agreement is therefore also counted without it. A value “on a cluster” is a hybrid's on the slab, corrected to the named method on a cluster that is cut from it, and so isn't independent of that hybrid's."], "members": [{"member": "at facing atoms of two dimer rows (Ge–F and Ge–H)", "note": "Its own record lists a doubt.", "r²SCAN+rVV10": 2.08, "HSE06-D3(BJ)": 1.97, "rev-vdW-DF2": 1.86, "RPBE": 1.64}, {"member": "at neighbouring atoms of two dimers in one row (Ge–F and Ge–H)", "r²SCAN+rVV10": 2.05, "HSE06-D3(BJ)": 1.89, "rev-vdW-DF2": 1.59, "RPBE": 1.41, "ωB97M-V on a cluster": 2.09}, {"member": "at the two atoms of one dimer (Ge–F and Ge–H)", "r²SCAN+rVV10": 1.8, "HSE06-D3(BJ)": 1.63, "rev-vdW-DF2": 1.39, "RPBE": 1.19, "ωB97M-V on a cluster": 1.8}], "agreement": {"margin": 0.03, "all methods but RPBE and ωB97M-V on a cluster": {"on_each_member's_sign": {"agree": 3, "disagree": 0}, "on_each_pair's_order": {"agree": 2, "disagree": 0, "too_close_to_tell": 1}}, "all methods": {"on_each_member's_sign": {"agree": 3, "disagree": 0}, "on_each_pair's_order": {"agree": 2, "disagree": 0, "too_close_to_tell": 1}}, "HSE06-D3(BJ) against r²SCAN+rVV10": {"on_each_member's_sign": {"agree": 3, "disagree": 0}, "on_each_pair's_order": {"agree": 2, "disagree": 0, "too_close_to_tell": 1}, "mean_difference": -0.147, "mean_absolute_difference_as_percent_of_the_mean_size": 7.4, "mean_absolute_difference_in_changes_between_members_as_percent_of_their_mean_size": 21.4}, "rev-vdW-DF2 against r²SCAN+rVV10": {"on_each_member's_sign": {"agree": 3, "disagree": 0}, "on_each_pair's_order": {"agree": 2, "disagree": 0, "too_close_to_tell": 1}, "mean_difference": -0.363, "mean_absolute_difference_as_percent_of_the_mean_size": 18.4, "mean_absolute_difference_in_changes_between_members_as_percent_of_their_mean_size": 85.7}, "RPBE against r²SCAN+rVV10": {"on_each_member's_sign": {"agree": 3, "disagree": 0}, "on_each_pair's_order": {"agree": 2, "disagree": 0, "too_close_to_tell": 1}, "mean_difference": -0.563, "mean_absolute_difference_as_percent_of_the_mean_size": 28.5, "mean_absolute_difference_in_changes_between_members_as_percent_of_their_mean_size": 71.4}, "ωB97M-V on a cluster against r²SCAN+rVV10": {"on_each_member's_sign": {"agree": 2, "disagree": 0}, "on_each_pair's_order": {"agree": 1, "disagree": 0}, "mean_difference": 0.02, "mean_absolute_difference_as_percent_of_the_mean_size": 1.0, "mean_absolute_difference_in_changes_between_members_as_percent_of_their_mean_size": 16.0}}}]}